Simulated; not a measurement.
{"formula": "Cd", "space_group": "P6_3/mmc", "property": "the elastic constants, and the bulk, shear and Young's moduli, in HSE06", "method": {"name": "small strains in HSE06, starting from the crystal as relaxed in HSE06", "program": "dft", "run_in": "HSE06", "as_run": ["The DFT code strained the relaxed crystal in HSE06. Its stresses are corrected for a coarse k-mesh by runs of r²SCAN. r²SCAN has next to no gap there, so that correction is rough."], "by_quantity": ["bulk modulus: HSE06, Hill's mean"], "in_general": "The crystal is relaxed in HSE06, with D3 dispersion if its ground state is in HSE06+D3 or has layers, chains or molecules, and strained slightly along each independent direction, in its magnetic order. Each cell's atoms are relaxed on a coarse k-mesh, and r²SCAN's change of stress on a fine one corrects for that, except in magnetic, correlated or nearly gapless insulators. The moduli are Hill's means at 0 K. The DFT code relaxes the crystal and each strained cell's atoms, and gives the stresses. Our own scripts combine them and fit the constants."}, "caution": "Some of these results are doubtful; see the notes after them.", "structure": {"cell": {"a": 3.015, "c": 5.636}, "sites": [["Cd", "2c", "1/3", "2/3", 0.25]], "relaxed_in": "HSE06", "starting_structure": "a measured one from the Crystallography Open Database"}, "values": {"bulk_modulus_in_HSE06_in_GPa": 49, "shear_modulus_in_HSE06_in_GPa": 26, "Young's_modulus_in_HSE06_in_GPa": 66}, "notes_on_the_results": {"notes": ["The DFT code strained the relaxed crystal in HSE06. Its stresses are corrected for a coarse k-mesh by runs of r²SCAN. r²SCAN has next to no gap there, so that correction is rough.", "Elastic constants in GPa (atoms relaxed under strains of about 2%, x along a and y in the plane of a and b): C₁₁ = 110, C₁₂ = 37.5, C₁₃ = 32.5, C₃₃ = 49.6, C₄₄ = 22.3.", "A polycrystal, by Hill's mean: bulk modulus 48.6 GPa, shear modulus 25.7 GPa, Young's modulus 65.6 GPa, Poisson's ratio 0.28.", "With 1,800 k-points on the coarse mesh in place of 1,183, the bulk and shear moduli are 48.2 and 24.8 GPa, and single strains' stiffnesses move by up to 11%.", "Held at the hybrid's lattice and not its own, and with its atoms relaxed, r²SCAN gives a bulk modulus of 45.1 GPa and a shear modulus of 18.3 GPa."], "on_the_method": {"caveats": ["With 1,800 k-points on the coarse mesh in place of 1,183, the bulk and shear moduli are 48.2 and 24.8 GPa, and single strains' stiffnesses move by up to 11%."]}}, "run_times": {"this_calculation": ["r²SCAN relaxation in a fixed cell for the elastic constants, 5 runs (2 atoms, 10,935 k-points): from 4 s (1 step) to 79 s (5 steps) on 16 vCPUs, summing to 2.4 min.", "HSE06 relaxation in a fixed cell for the elastic constants, 4 runs (2 atoms, 1,183 k-points): from 16 s (1 step) to 2.8 min (3 steps) on 16 vCPUs (AMD EPYC), summing to 5.6 min.", "r²SCAN single point for the elastic constants, 10 runs (2 atoms): from 2 s (1,183 k-points) to 9 s (1,800 k-points) on 4 vCPUs, summing to 51 s.", "r²SCAN single point for the elastic constants, 2 runs (2 atoms, 10,935 k-points): 11 to 15 s each on 16 vCPUs.", "HSE06 single point for the elastic constants, 4 runs (2 atoms, 1,800 k-points): 48 s to 2.0 min each on 16 vCPUs, summing to 4.9 min.", "Together these used 3.6 vCPU-hours."]}}